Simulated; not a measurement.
{"formula": "YZr3Rh4", "space_group": "R-3m", "property": "relaxed structure and formation energy", "method": {"name": "r²SCAN", "program": "dft", "known_error": "On alloys and other crystals with few anions or none in our tests, it missed measured formation enthalpies by 0.05 eV per atom and volumes by 1.5% on average. Its competing phases and elements may have used any of our builds. Put on one zero, their energies agreed within 0.13 meV per atom in nine of ten, but about one magnetic run in fifty ended in another state."}, "notes": ["A learned potential took the relaxation's first steps, and DFT finished it. No distortion of lower symmetry was looked for, except any that an order of spins or orbitals brings, so the crystal may be unstable against one.", "The hull is built from a list of measured and predicted phases of these elements, in the same method. Most of those were relaxed by a learned potential and then loosely by DFT, which in a few left the potential's cell as it was.", "In our tests the cohesive energies of 22 transition metals missed by 0.4 eV per atom on average, and a compound carries its elements' errors in proportion.", "The states at the Fermi level are averaged over about 0.1 eV.", "A label such as Zr1 counts that element's sites, in the structure's order.", "The formation energy is relative to hcp Y (ferromagnetic in r²SCAN, unlike the real metal; the moments lower that metal by about 40 meV per Y atom), ω-Zr (lower in r²SCAN than its usual form) and fcc Rh.", "Our list of phases has no other structure of this formula, so none was compared."], "values": {"formation_energy_eV_per_atom": -0.835, "energy_above_hull_meV_per_atom": 37, "cohesive_energy_eV_per_atom": 6.2, "band_gap_eV": 0.0, "states_at_fermi_level_per_eV_per_atom": 0.47, "unenhanced_sommerfeld_coefficient_mJ_per_K2_per_mol_of_atoms": 1.12, "density_g_per_cm3": 8.52, "volume_Å3_per_atom": 18.87, "magnetic_order": "none", "dimensions_of_bonding": 3, "is_polar": false, "nearest_neighbours_Å": {"Zr–Rh": 2.62, "Y–Rh": 3.06}, "neighbours": {"Y": "8 Rh (6 at 3.06 and 2 at 3.32 Å) and 6 Zr at 3.41 Å", "Zr1": "8 Rh (2 at 2.62 and 6 at 2.77 Å) and 6 Zr at 3.33 Å", "Zr2": "7 Rh (3 at 2.70, 3 at 2.87 and 1 at 2.91 Å), 3 Zr at 3.33 Å and 3 Y at 3.41 Å", "Rh1": "7 Zr (3 at 2.77, 3 at 2.87 and 1 at 2.91 Å), 6 Rh at 3.16 Å and 1 Y at 3.32 Å", "Rh2": "4 Zr (1 at 2.62 and 3 at 2.70 Å), 3 Y at 3.06 Å and 3 Rh at 3.16 Å"}, "lowest_mixture_of_other_formulas": [{"formula": "ZrRh", "space_group": "Pnma", "share_of_atoms": 0.75, "formation_energy_eV_per_atom": -0.871, "structure_is_from": "the Materials Project"}, {"formula": "YRh", "space_group": "Pm-3m", "share_of_atoms": 0.25, "formation_energy_eV_per_atom": -0.874, "structure_is_from": "the Materials Project"}], "energy_above_that_mixture_meV_per_atom": 37}, "structure": {"cell": {"a": 4.557, "c": 25.173}, "sites": [["Y", "3a", 0, 0, 0], ["Zr", "3b", 0, 0, 0.5], ["Zr", "6c", 0, 0, 0.2474], ["Rh", "6c", 0, 0, 0.1318], ["Rh", "6c", 0, 0, 0.3957]], "relaxed_in": "r²SCAN", "before_relaxation": {"source": "a calculated one from the Alexandria database", "space_group": "R-3m", "cell": {"a": 4.605, "c": 24.961}, "sites": [["Y", "3a", 0, 0, 0], ["Zr", "3b", 0, 0, 0.5], ["Zr", "6c", 0, 0, 0.2484], ["Rh", "6c", 0, 0, 0.1317], ["Rh", "6c", 0, 0, 0.3938]]}}, "notes_on_the_results": {"notes": ["No lower state came from starting with parallel or opposed spins."]}, "run_times": {"relaxation_and_ground_state": ["The learned potential PET-MAD, first guess at the structure, which DFT may not use (8 atoms): 15 s on 4 vCPUs (AMD EPYC).", "r²SCAN single point, 9 runs (8 atoms): from 8 s (256 k-points, light settings) to 24 s (722 k-points) on 4 vCPUs (AMD EPYC), summing to 2.8 min.", "r²SCAN single point, 2 runs (16 atoms, 128 k-points, spin-polarised, light settings): 12 to 14 s each on 16 vCPUs (AMD EPYC).", "r²SCAN relaxation (8 atoms, 256 k-points, 7 steps): 22 s on 4 vCPUs (AMD EPYC).", "r²SCAN single point with band energies (8 atoms, 338 k-points, bands at 180 k-points): 10 s on 16 vCPUs (AMD EPYC).", "Together these used 23 vCPU-minutes."]}}